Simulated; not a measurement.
{"film": "Rh", "face": "Rh(111)", "precursor": "RhCl3", "co_reactants": ["CH3OH"], "about": "A calculated cycle of thermal atomic layer deposition (ALD), in growth on one face of the film itself, so it says nothing of nucleation on another material. Its values are calculated, and use a measurement only where they say so. The precursor and the process may never have been tried, and volatility wasn't calculated. * marks an adsorbed species, (g) a gas and (s) a solid. Formulas show which atoms are joined, and no multiple bonds.", "caveat": "In rev-vdW-DF2's tests of this slab with Cl, CO and an adatom, a finer k-mesh than the energies' moved an energy of adsorption by up to 0.01 eV (0.6%), a wider cell (where the site was the same) by 0.04 eV (2.1%), and more held layers by 0.06 eV (3.0%), where the percentages are of those energies' mean size. The clean slab has no moment in rev-vdW-DF2, but r²SCAN+rVV10 has a magnetic state that is 3 meV an atom lower, which isn't used.", "series": ["Thermal ALD on Rh(111) with CH3OH, in which the metal's precursor changes", "Thermal ALD on Rh(111) from RhCl3, in which the co-reactant changes", "Thermal ALD from RhCl3 and CH3OH, in which the film or its face changes"], "conditions": "RhCl3 at 10 Pa for 2 s, then CH3OH at 100 Pa for 10 s, each followed by 5 s in vacuum. Single RhCl3 units are in equilibrium with larger molecules, which are taken to land as such units with no barrier.", "method": {"slab": "The slab was cut from the crystal at rev-vdW-DF2's lattice (a = 3.811 Å), and is 6.6 Å thick, with its lowest 50% of atoms held.", "dft": "Plane-wave PAW DFT in our DFT code. Each adsorbed fragment and each step was calculated alone on a slab about 11 to 14 Å wide. Learned potentials proposed poses and paths, and rev-vdW-DF2 gave the structures and the adsorbates' harmonic vibrations. r²SCAN+rVV10, optB88-vdW and RPBE are single points on those. optB88-vdW is close kin to rev-vdW-DF2, so their agreement shows little. RPBE has no dispersion, and can leave a molecule unbound on those structures, which acts as a false barrier to its landing, so its kinetics means little for bulky precursors.", "network": "The steps were listed by rule: the loss of each ligand, the scissions of small fragments, chosen transfers of H and of ligands, and the ways to volatile products. A step outside that list may be faster. A metal complex or silane that any of our cycles doses is taken only in the pose in which it lands, even where a step makes it on the face. Some have a form that is lower by 0.2 to about 2 eV, so such a step can be far too slow. No step here joins C* to C2*, which can matter. ", "rates": "Harmonic transition-state theory, on the adsorbates' own modes less a saddle's lowest, with those under 50 cm⁻¹ raised to that, and ideal gases with their full entropy. There's no tunnelling, and equivalent paths count once. Diffusion and a molecule's landing in its adsorbed state are assumed to have no barrier. An atom joins or leaves a solid, with no barrier, as a bare adatom. On a flat face a lone one usually lies well above the solid, so the last ligand may leave more easily at a real step or island. A metal atom can also do so with one of the face's O, as at a kink, and in a further run with one halogen. Either can give etching, which may or may not be real. Where DFT's layers of a compound film's own elements, or of Al or Zn, gather into islands, atoms also pass straight between those and the solids, which can speed etching as well as growth, though a step's values are a lone adatom's. Other atoms first have to leave theirs.", "simulation": "Our own mean-field rate equations, with 15 sites a nm² and nothing fitted to measurements, ran from the clean face for up to 100 cycles. Residues can go on building up for thousands, so even a growth that isn't marked as still changing may later fall, or stop. By-products never return, one with a metal, Si or B but no C or H leaves no faster than its vapour pressure in that functional allows (where it isn't also a reactant, and the calculated solids and 100 Pa of O2 can make it up; RPBE's is often many powers of ten above the others', and can give false etching), and the face keeps its structure. In a cycle, residues stay on top and block the face, and a solid that their chemical potentials favour is only noted. The precursor was also run by itself, on the steps that all its cycles on this face share, and once more with its metal's carbides, nitrides, oxides and phosphides free to grow and one atomic layer of the film within reach. Any carbon of its own can also become graphite, with no barrier, in a third such run, and in no other. In those three its own O, and its N except on a nitride, are crowded as its other fragments are. No other solid has a surface of its own, so the model can miss the growth of an oxide that ends a real window. The cycles ended sooner only where they repeated exactly, or were very slow to integrate. Any others are marked as still changing if their deposit varied by over 5% plus 0.005 atoms a nm² in the last 30, unless they swing. A swing's mean can depend on the time steps. Bare foreign adatoms that are under 1e-20 a site name no solid, unless the face also holds islands of them, or bare carbon chains.", "crowding": "A fragment's binding weakens as in DFT's layers of it, or of one with the same two or more atoms other than H, and steeply beyond the densest, which a small cell can make too sharp for a large ligand. Any other, and NH3, is raised by the layer's spreading pressure times its van der Waals footprint, and if it's volatile by at most its binding. Any attraction in DFT's layers is left out, unless single atoms gather into islands. A gas with a calculated vapour pressure counts as volatile above 1e-4 Pa, a sharp switch that can itself start or stop the growth. Only this cycle's own layers lend their curves, so another cycle on this face may crowd the same fragment differently. A molecule that may lie on top of the layer takes almost no room, so one that evaporates slowly can pile up past a layer. A metal complex's saddle is raised as its reactants are, and any other by the mean of its two sides. There are no hydrogen bonds between unlike species, so NH3 and H2O are hindered too much. In 5678 of our rev-vdW-DF2 calculations of a fragment or a saddle in a layer of another, made after this rule was chosen, the mean rise was 0.52 eV, and 0.80 eV by this rule, whose mean error was 0.50 eV (77% of the rises' mean size). 40% of those layers were of O, CO, Cl or F, and 75% on pure metals. A full layer can jam, since a step's products need their whole size in it, which can give a false lack of growth. Growth can be very sensitive to those sizes: making one residue 7% smaller cut one cycle's a hundredfold, and giving fragments that differ only in H their own sizes, in place of one, moved some onsets by over 200 K, in several functionals alike. The model also assumes that H crowds only H, that bare metal atoms crowd only each other, that a co-reactant's own O, N, halogen, Si, B, Al or Zn species crowd only each other (but for O beside a halide or oxide precursor), and that all the rest crowd each other. In DFT's layers those groups do crowd each other. The assumption stands in for a real layer's defects and for reactions on top of it, so the groups' amounts can add up to more than a real face holds. One further run has a single group."}, "checks_against_measurements": ["This model missed our pass mark against published processes (70% of each outcome right, and temperatures within 50 K, better than guessing their median and 75% in order). So did an earlier version, whose cases guided its changes. It ran at its own doses, on flat faces, and is fitted to no case, but wasn't built blind to any. Growth counted, self-limited or not, at any temperature that the paper tried, unless one foreign solid stayed favoured. The figures are rev-vdW-DF2's. Its new cases are too few for a pass. Of 6 processes that grew the metal, it grew it in 3, but all of those are just old cases with one more dose. In 6 that grew an oxide or a nitride, it grew no metal, but nothing else either. For 7 precursors, its temperatures of decomposition were a mean 219 K from the published ones (42% of the absolute temperature; +162 K with its sign), or 120 K (23%; +40 K) if their carbon can become graphite, against 85 K for guessing their median. Many of the published ones are only upper bounds, and one is disputed. On the old cases, which are no test of the changes, it grew the metal in 19 of the 24 that did (RPBE in 4, and rev-vdW-DF2 in 2 if every adsorbate crowds every other), and wrongly in 3 of the 11 that didn't. It was off by 78 K (16%; +58 K) in 18 lowest reported temperatures of growth, against 47 K for guessing, and by 267 K (50%; +255 K) in 8 of decomposition, or 126 K (24%; +37 K) with graphite, against 86 K. Temperatures outside 50 to 650 °C count as those ends, and without graphite 9 of the 15 precursors didn't decompose below 650 °C. Most of the processes that grew the metal burn the ligands of Ru, Rh or Ir, and none confirms the model's growth from a chloride, or of a silicide or an aluminide.", "Against the tabulated enthalpies of 26 whole reactions of 12 precursors (halides, carbonyls and RuO₄), for each molecule of precursor, the mean absolute error was 1.57 eV (47% of the mean size) in rev-vdW-DF2, 1.59 (47%) in r²SCAN+rVV10, 1.94 (57%) in optB88-vdW and 1.76 (52%) in RPBE. Every one was too far uphill in every method, so the methods' spread doesn't show this error. VASP repeated three of them in all but RPBE, and was a further 0.05 to 0.36 eV uphill (2% to 13% of the error). In rev-vdW-DF2, 93 differences between them of over 0.3 eV (5.1 on average) were 15% off, and 95% had the right sign. So rev-vdW-DF2 missed our pass mark (0.5 eV and 15%). For 3 that burn two precursors' ligands, the mean absolute error was 5.53 eV (8.9% of the mean size) in rev-vdW-DF2, 4.46 (7.1%) in r²SCAN+rVV10, 5.67 (9.1%) in optB88-vdW and 4.88 (7.8%) in RPBE. So rev-vdW-DF2 missed our pass mark (the same).", "Against 15 barriers of small molecules on Ru, Rh, Ir and NiAl, derived from measurements (three are those of functionals that match molecular beams, one of them RPBE), the mean absolute error was 0.41 eV (46% of the mean size) in rev-vdW-DF2, 0.50 (55%) in r²SCAN+rVV10, 0.35 (39%) in optB88-vdW and 0.16 (18%) in RPBE. On average rev-vdW-DF2 put the 7 from the gas 0.56 eV (77%) too low, the 5 splittings on the surface 0.29 eV (31%) too low and the 3 recombinations 0.28 eV (22%) too high. In rev-vdW-DF2, 29 differences between them of over 0.2 eV (0.87 on average) were 58% off, and 86% had the right sign. So rev-vdW-DF2 missed our pass mark (0.2 eV and 25%, with differences under 50% off and 85% right in sign). RPBE met it. Trends between faces are barely tested. No measured case had a halogen, a precursor or a large ligand, or was on Mo or a silicide.", "Against 9 binding energies of H, O and small molecules on Ru, Rh and Ir, derived from measurements, the mean absolute error was 0.33 eV (29% of the mean size) in rev-vdW-DF2, 0.49 (43%) in r²SCAN+rVV10, 0.33 (29%) in optB88-vdW and 0.29 (25%) in RPBE. In rev-vdW-DF2, all of them were too strong. RPBE's error is mostly that of NH₃ and two alkanes, which it binds too weakly or not at all. In rev-vdW-DF2, 7 differences between them of over 0.2 eV (0.61 on average) were 25% off, and 100% had the right sign. So rev-vdW-DF2 missed our pass mark (0.2 eV and 25%, with differences under 50% off and 85% right in sign). Trends between faces are barely tested. No measured case had a halogen, a precursor or a large ligand, or was on Mo or a compound."], "this_network": {"fragments": 40, "steps": {"with a saddle": 58, "with no saddle on their lowest proposed path": 2, "with an estimated top": 5, "dropped, since a fragment of theirs falls apart by itself": 1}, "layers": 11}, "how_steps_are_given": "Each functional's list is the reaction energy and the barrier (electronic, in eV), and log10 of the rate constant per second at 200, 300 and 400 °C. All are for the bare face, and count from reactants that lie apart, so crowding changes them. A rate is the constant times each reactant's coverage, and a landing's is for one site at its dose's pressure. The bonds and the prefactor are rev-vdW-DF2's, and the prefactor goes with the electronic barrier at 300 °C. The lists of fastest steps rank only scissions, chosen transfers and desorption, and not additions or most other reverse steps, which may be faster.", "cycle": {"simulation": "rev-vdW-DF2's at 225 °C", "outcome": "unlimited growth", "its last cycle's balance for each Rh atom, to two figures, without traces but with side reactions, which an endless supply of gas can make huge": "1.1 [RhCl3]2(g) → Rh(s) + 1.2 RhCl3(g) + 1.5 Cl2(g)", "doubt": "For its gases to leave at 225 °C, the model's crowding has to weaken their binding: Cl2's by at least 2.6 eV and RhCl3's by at least 3.0 eV. On a real face they may stay, or react in another way.", "route": "One closed route along that cycle's net flows, for one unit of Rh. Others run beside it, so its net reaction needn't be the balance. On balance this route takes up no CH3OH.", "net": {"reaction": "1/2 [RhCl3]2(g) → Rh(s) + 3/2 Cl2(g)", "electronic energy, and free energy at 200, 300 and 400 °C with each gas at 1 bar, in eV": {"rev-vdW-DF2": [0.88, 0.34, 0.24, 0.14], "r²SCAN+rVV10": [1.26, 0.71, 0.61, 0.51], "optB88-vdW": [1.01, 0.47, 0.37, 0.27], "RPBE": [1.12, 0.58, 0.48, 0.37]}, "agreement": "The functionals agree on the sign at 300 °C, where they differ by up to 0.37 eV, or 87% of its mean size.", "by_other_methods": {"about": "Enthalpy at 298 K, partly from measurement. The gases and the solid's free atoms are in each method, in Gaussians, with rev-vdW-DF2's vibrations. The atoms condense by their elements' measured enthalpies of sublimation (CRC Handbook, 2000), and a compound forms from its elements in rev-vdW-DF2. It has no spin–orbit coupling, whose lowering of a heavy atom would put deposition further downhill. No rate or simulation uses it. Against the tabulated enthalpies of 12 reductions of gaseous halides and oxides by H₂, the mean absolute error was 0.46 eV (20% of the mean size) in ωB97M-V, 0.55 (23%) in ωB97M(2) and 0.35 (15%) in CCSD(T). So ωB97M-V missed our pass mark (0.5 eV and 15%). On the 26 reactions by which the slabs' methods were checked, the mean absolute error was 0.72 eV (21% of the mean size) in ωB97M-V, 0.85 (25%) in ωB97M(2) and 0.32 (9.4%) in CCSD(T). On the 3 that burn ligands, the mean absolute error was 1.68 eV (2.7% of the mean size) in ωB97M-V, 1.68 (2.7%) in ωB97M(2) and 0.32 (2.1%) in CCSD(T) (on the 1 that gave a value). No scored case had Rh or Ir.", "enthalpy_at_25_°C_eV": {"CCSD(T)": 0.45, "ωB97M-V": 0.31, "ωB97M(2)": 0.72}}}, "doses": [{"dose": "RhCl3", "sum": "1/2 [RhCl3]2(g) → Rh(s) + 3/2 Cl2(g)", "steps": [{"step": "[RhCl3]2(g) → 2 RhCl3*", "times": "1/2", "rev-vdW-DF2": [-7.93, 0.0, 3.6, 3.5, 3.3], "r²SCAN+rVV10": [-8.68, 0.0, 3.6, 3.5, 3.4], "optB88-vdW": [-7.87, 0.0, 3.6, 3.5, 3.3], "RPBE": [-4.94, 0.0, 2.7, 0.6, -0.9]}, {"step": "RhCl3* → RhCl2* + Cl*, with no saddle by assumption", "note": "Many starts of RhCl3* fell apart as they relaxed on the learned potential PET-MAD, so the simulation lets it split and rejoin with no saddle, beside any path that has one. DFT didn't test that.", "reaction_energy_eV": {"rev-vdW-DF2": -0.32, "r²SCAN+rVV10": -0.42, "optB88-vdW": -0.25, "RPBE": -0.26}}, {"step": "RhCl2* → RhCl* + Cl*", "rev-vdW-DF2": [0.17, 0.32, 9.2, 9.8, 10.2], "r²SCAN+rVV10": [0.16, 0.32, 9.2, 9.8, 10.2], "optB88-vdW": [0.18, 0.31, 9.3, 9.9, 10.3], "RPBE": [0.17, 0.29, 9.5, 10.1, 10.5], "bonds_at_the_saddle": "Rh–Cl 3.07 Å", "log10_prefactor": 12.6}, {"step": "RhCl* → Rh* + Cl*", "rev-vdW-DF2": [-0.02, 0.23, 10.1, 10.5, 10.8], "r²SCAN+rVV10": [-0.03, 0.24, 10.0, 10.4, 10.8], "optB88-vdW": [0.03, 0.26, 9.7, 10.2, 10.6], "RPBE": [0.07, 0.32, 9.2, 9.7, 10.2], "bonds_at_the_saddle": "Rh–Cl 2.86 Å", "log10_prefactor": 12.5}, {"step": "2 Cl* → Cl2(g)", "times": "3/2", "note": "No minimum was found for Cl2*, whose pieces stand for it.", "rev-vdW-DF2": [4.38, 4.38, -30.0, -22.0, -16.4], "r²SCAN+rVV10": [5.01, 5.01, -36.7, -27.6, -21.2], "optB88-vdW": [4.31, 4.31, -29.2, -21.4, -15.9], "RPBE": [3.31, 3.31, -18.7, -12.7, -8.5], "log10_prefactor": 16.4}, {"step": "Rh* → Rh(s)", "reaction_energy_eV": {"rev-vdW-DF2": -1.55, "r²SCAN+rVV10": -1.62, "optB88-vdW": -1.47, "RPBE": -1.36}}]}]}, "competing_reactions": {"fastest_steps_of_each_reactant_and_ligand": {"RhCl3*": [{"step": "RhCl3* → RhCl2* + Cl*, with no saddle by assumption", "values": "as above"}, {"step": "RhCl3* → RhCl2* + Cl*", "rev-vdW-DF2": [-0.32, 0.36, 7.6, 8.3, 8.8], "r²SCAN+rVV10": [-0.42, 0.28, 8.5, 9.1, 9.4], "optB88-vdW": [-0.25, 0.37, 7.6, 8.2, 8.7], "RPBE": [-0.26, 0.42, 7.0, 7.8, 8.4], "bonds_at_the_saddle": "Rh–Cl 2.40 Å", "log10_prefactor": 11.5}, {"step": "RhCl3* + H* → RhCl2* + HCl*", "note": "Its top isn't a converged saddle, but is held where a learned potential's was.", "rev-vdW-DF2": [1.2, 1.29, -0.1, 2.4, 4.1], "r²SCAN+rVV10": [1.31, 1.43, -1.6, 1.1, 3.1], "optB88-vdW": [1.18, 1.23, 0.6, 2.9, 4.6], "RPBE": [1.02, 1.02, 3.2, 5.1, 6.5], "log10_prefactor": 13.7}, {"step": "RhCl3* → RhCl3(g)", "rev-vdW-DF2": [4.92, 4.92, -34.0, -25.0, -18.8], "r²SCAN+rVV10": [5.32, 5.32, -38.2, -28.5, -21.7], "optB88-vdW": [4.88, 4.88, -33.6, -24.7, -18.5], "RPBE": [3.1, 3.1, -14.5, -9.0, -5.1], "log10_prefactor": 18.2}], "CH3OH*": [{"step": "CH3OH* → CH3OH(g)", "rev-vdW-DF2": [0.66, 0.66, 9.6, 10.7, 11.4], "r²SCAN+rVV10": [0.82, 0.82, 7.9, 9.2, 10.1], "optB88-vdW": [0.7, 0.7, 9.2, 10.3, 11.1], "RPBE": [0.03, 0.03, 13.0, 13.1, 13.1], "log10_prefactor": 16.5}, {"step": "CH3OH* → CH2OH* + H*", "rev-vdW-DF2": [-0.13, 0.68, 6.4, 7.4, 8.1], "r²SCAN+rVV10": [-0.22, 0.65, 6.8, 7.7, 8.4], "optB88-vdW": [-0.04, 0.79, 5.2, 6.4, 7.3], "RPBE": [0.12, 0.89, 4.1, 5.5, 6.5], "bonds_at_the_saddle": "C–H 1.47 Å", "log10_prefactor": 13.4}, {"step": "CH3OH* → CH3O* + H*", "rev-vdW-DF2": [-0.2, 0.81, 6.1, 7.2, 8.0], "r²SCAN+rVV10": [-0.3, 0.86, 5.6, 6.8, 7.7], "optB88-vdW": [-0.15, 0.85, 5.7, 6.9, 7.8], "RPBE": [0.04, 0.93, 4.8, 6.1, 7.1], "bonds_at_the_saddle": "O–H 1.56 Å", "log10_prefactor": 14.3}]}, "the_precursor_alone": {"about": "One dose and purge of the precursor on the clean face at 400 °C, in rev-vdW-DF2's simulation.", "gases_given_off_less_taken_up_per_nm2": {"Cl2(g)": 120, "[RhCl3]2(g)": -34, "RhCl3(g)": -18, "Cl(g)": 0.0066}, "left_on_each_nm2": {"Cl*": 7.1}, "doubt": "For its gases to leave at 400 °C, the model's crowding has to weaken their binding: Cl2's by at least 2.1 eV. On a real face they may stay, or react in another way.", "one_of_its_routes": "[RhCl3]2(g) → 2 Rh(s) + 3 Cl2(g)", "steps": [{"step": "[RhCl3]2(g) → 2 RhCl3*", "values": "as above"}, {"step": "RhCl3* → RhCl2* + Cl*, with no saddle by assumption", "times": "2", "values": "as above"}, {"step": "RhCl2* → RhCl* + Cl*", "times": "2", "values": "as above"}, {"step": "RhCl* → Rh* + Cl*", "times": "2", "values": "as above"}, {"step": "2 Cl* → Cl2(g)", "times": "3", "values": "as above"}, {"step": "Rh* → Rh(s)", "times": "2", "values": "as above"}]}, "by_thermodynamics": {"about": "Each reactant's most favourable overall reaction by itself or with the film, whatever its rate, among the calculated solids and this network's gases, by rev-vdW-DF2's free energy at 300 °C.", "RhCl3": "none", "CH3OH": {"reaction": "CH3OH(g) → 1/4 CO2(g) + 3/4 CH4(g) + 1/2 H2O(g)", "electronic energy, and free energy at 200, 300 and 400 °C with each gas at 1 bar, in eV": {"rev-vdW-DF2": [-0.68, -0.99, -1.04, -1.09], "r²SCAN+rVV10": [-0.7, -1.01, -1.06, -1.11], "optB88-vdW": [-0.68, -0.99, -1.04, -1.1], "RPBE": [-0.78, -1.09, -1.15, -1.2]}, "agreement": "The functionals agree on the sign at 300 °C, where they differ by up to 0.11 eV, or 10% of its mean size."}}, "decomposition_in_the_gas": {"method": "Single points in Gaussian bases in our DFT code, on PBE0-D3(BJ) structures, for the single steps that a search with the learned potential OrbMol-v2 found likeliest. Saddles have transition-state theory's rates, and bonds that break without one a ceiling, from rejoining at every collision. The rates are for 10 Pa of the vapour in 100 Pa of N2, and are forward ones alone, so less is lost where the products rejoin. Surfaces, chains and routes of several steps aren't counted, and can be far faster. Against 5 measured rates of silanes' and aluminium alkyls' eliminations at high pressure, the rates were off by a mean factor of 18.1 in ωB97M-V, 19.8 in PBE0-D3(BJ) and 86.0 in r²SCAN-D4. As free-energy barriers, in ωB97M-V, 8 differences between them of over 0.2 eV (0.68 on average) were 29% off, and 100% had the right sign. So ωB97M-V missed our pass mark (tenfold, with differences under 50% off and 85% right in sign). No transition metal's rate was checked, nor the slowing at low pressure. These rates aren't in the simulation.", "RhCl3": {"fastest_at_400_°C": "RhCl3 → RhCl2 + Cl", "doubts": ["These are the rates of the route through single RhCl3 alone, and neither the vapour's rate nor a ceiling on it: at 300 °C it's mostly oligomers, which may decompose far faster by themselves.", "Some of these results are doubtful; see the notes after them."], "log10 of the calculated channels' forward rate per second at 200, 300 and 400 °C": {"ωB97M-V": [-12.2, -7.0, -3.5], "PBE0-D3(BJ)": [-12.3, -7.2, -3.6], "r²SCAN-D4": [-15.4, -9.7, -5.8], "ωB97M(2)": [-15.4, -9.7, -5.7], "CCSD(T)": [-13.5, -8.1, -4.4]}, "notes_on_the_results": {"doubts": ["The splitting of Rh2Cl6 isn't counted as decomposition. In ωB97M-V, under 0.1% of the formula units in 10 Pa are single RhCl3 at 100 °C, and 17.1% at 400 °C. The total lacks their reactions with each other, and the oligomers' own channels.", "The fastest channel, RhCl3 → RhCl2 + Cl, needs a change of spin, so its real rate may be lower by many powers of ten."]}}, "CH3OH": {"fastest_at_400_°C": "CH3OH → CH3 + OH", "log10 of a ceiling on the calculated channels' forward rate per second at 200, 300 and 400 °C": {"ωB97M-V": [-27.2, -20.1, -15.0], "PBE0-D3(BJ)": [-26.3, -19.3, -14.4], "r²SCAN-D4": [-24.5, -17.9, -13.2], "ωB97M(2)": [-27.5, -20.3, -15.2], "CCSD(T)": [-26.8, -19.7, -14.8]}}}}, "simulated_growth": {"about": "Simulated every 25 °C. Growth is the metal's atoms a nm² in the last cycle, and counts from 0.15. It's unlimited, as in chemical vapour deposition, if it's over 30 or if a dose of the precursor by itself still deposits over a quarter as much after 200 to 1,900 s of it, on the shared steps, which lack any traps or routes that this cycle's add. That deposit may then still be changing, by tenfold or more. What one reactant deposits otherwise is named at about that share, and etching is a net loss of the metal. Such rates assume an endless supply of gas. Self-limited growth needn't be saturated, since the cycle may clear the residues that stop a reactant by itself. A window is where growth is self-limited, the metal's share of the deposit is within 9 at.% of the film's, the precursor doesn't go on depositing with its residues, and no foreign solid is named. One is named only if it's favoured at the end of every dose (in unlimited growth, of the precursor's), among the elements and the incomplete set of compounds, nearly all binary, that were calculated. The face also has to hold over one atom a nm² of each of its foreign elements, even if only in whole ligands, so a solid may be favoured within a window too. Of several, the one that gains most for each of its atoms is named, though another may be more stable. All four functionals put every checked deposition from a halide, a carbonyl or RuO4 too far uphill, by about half of its enthalpy's mean size, so a lack of growth, or etching, may be false even where they agree.", "doubt": "In rev-vdW-DF2, if it is as volatile as RhI3, RhCl3's dose is over 10,000 times its vapour pressure at 50 to 575 °C, so it would probably just condense there. The model doesn't let it, so any growth there may be false.", "rev-vdW-DF2": {"outcomes": {"50 to 200 °C": "no growth of Rh", "225 to 400 °C": "unlimited growth", "425 to 650 °C": "unlimited growth, with solid C favoured"}, "°C": [100, 150, 200, 250, 300, 350, 400], "Rh in a cycle": [0, 0, 0.037, 0.49, 3.1, 11, 83], "Rh from the precursor alone": [0, 0, 0.014, 0.25, 1.9, 11, 83], "at_200_°C_where_the_cycles_give_no_growth": {"left_on_each_nm2": {"RhCl3*": 3.2, "Cl*": 0.17}, "most_limiting_step": "RhCl* → Rh* + Cl*, in the dose and purge of CH3OH. Its barrier on the bare face is 0.23 eV. Made ten times faster both ways, it raises the growth a few cycles later from 0.037 to 0.076, the most of 5 tried that pile up no residue. Over the last 20 of 200 more cycles the mean growth is 0.076 with that haste, and 0.037 without. It makes a bare adatom, which real growth may not need."}}, "r²SCAN+rVV10": {"outcomes": {"50 to 250 °C": "no growth of Rh", "275 to 400 °C": "unlimited growth", "425 to 650 °C": "unlimited growth, with solid C favoured"}, "°C": [100, 150, 200, 250, 300, 350, 400], "Rh in a cycle": [0, 0, 0, 0.03, 0.68, 2.4, 4.5], "Rh from the precursor alone": [0, 0, 0, 0.013, 0.33, 1.6, 4.5], "at_250_°C_where_the_cycles_give_no_growth": {"left_on_each_nm2": {"RhCl3*": 3.0, "Cl*": 0.57}, "most_limiting_step": "RhCl* → Rh* + Cl*, in the dose and purge of CH3OH. Its barrier on the bare face is 0.24 eV. Made ten times faster both ways, it raises the growth a few cycles later from 0.03 to 0.082, the most of 3 tried that pile up no residue. Over the last 20 of 200 more cycles the mean growth is 0.082 with that haste, and 0.03 without. It makes a bare adatom, which real growth may not need."}}, "optB88-vdW": {"outcomes": {"50 to 225 °C": "no growth of Rh", "250 to 400 °C": "unlimited growth", "425 to 650 °C": "unlimited growth, with solid C favoured"}, "°C": [100, 150, 200, 250, 300, 350, 400], "Rh in a cycle": [0, 0, 0.021, 0.35, 2.3, 8.2, 54], "Rh from the precursor alone": [0, 0, 0.0075, 0.18, 1.3, 8.2, 54], "at_225_°C_where_the_cycles_give_no_growth": {"left_on_each_nm2": {"RhCl3*": 3.0, "Cl*": 0.39}, "most_limiting_step": "RhCl* → Rh* + Cl*, in the dose and purge of CH3OH. Its barrier on the bare face is 0.26 eV. Made ten times faster both ways, it raises the growth a few cycles later from 0.11 to 0.24, the most of 4 tried that pile up no residue. Over the last 20 of 200 more cycles the mean growth is 0.24 with that haste, and 0.11 without. It makes a bare adatom, which real growth may not need."}}, "RPBE": {"outcomes": {"50 to 125 °C": "no growth of Rh", "150 to 650 °C": "unlimited growth"}, "°C": [100, 150, 200, 250, 300, 350, 400], "Rh in a cycle": [0.0098, 0.83, 2.0, 5.4, 40, 230, 960], "Rh from the precursor alone": [0.0055, 0.41, 2.0, 5.4, 40, 230, 960], "at_125_°C_where_the_cycles_give_no_growth": {"left_on_each_nm2": {"Cl*": 2.7, "RhCl3*": 1.8}, "most_limiting_step": "2 Cl* → Cl2(g), in the dose and purge of RhCl3. Its barrier on the bare face is 3.31 eV. Made ten times faster both ways, it raises the growth a few cycles later from 0.14 to 0.34, the most of 4 tried that pile up no residue. Over the last 20 of 200 more cycles the mean growth is 0.34 with that haste, and 0.14 without."}}, "rev-vdW-DF2, if every adsorbate crowds every other": {"50 to 200 °C": "no growth of Rh", "225 to 475 °C": "unlimited growth", "500 to 650 °C": "unlimited growth, with solid C favoured"}, "rev-vdW-DF2, if a metal atom can join or leave the film with one halogen, as at a kink": {"50 to 200 °C": "no growth of Rh", "225 to 400 °C": "unlimited growth", "425 to 650 °C": "unlimited growth, with solid C favoured"}}, "one_simulated_cycle": {"about": "Cycle 3 of rev-vdW-DF2's simulation at 225 °C, on each nm². Only the largest amounts are given.", "doses": [{"dose": "RhCl3", "gases_given_off_less_taken_up": {"Cl2(g)": 0.25, "[RhCl3]2(g)": -0.18, "RhCl3(g)": 0.15}, "left_after_its_purge": {"RhCl3*": 3.1, "Cl*": 0.26}}, {"dose": "CH3OH", "gases_given_off_less_taken_up": {"RhCl3(g)": 0.052}, "left_after_its_purge": {"RhCl3*": 3.0, "Cl*": 0.53}}]}, "simulated_window_up_to_400_°C": {"rev-vdW-DF2": "none", "r²SCAN+rVV10": "none", "optB88-vdW": "none", "RPBE": "none", "agreement": "No functional has one.", "rev-vdW-DF2, if every adsorbate crowds every other": "none", "rev-vdW-DF2, if a metal atom can join or leave the film with one halogen, as at a kink": "none"}}